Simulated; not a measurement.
{"formula": "Tc2O5", "space_group": "C2/c", "property": "band gap", "method": {"name": "HSE06, without phonons or spin–orbit coupling", "program": "dft", "known_error": "In our tests HSE06 left no gap in two magnets that are measured to have one of about 1 eV or more."}, "notes": ["The calculation keeps the crystal's symmetry, so it could miss a gap that needs orbitals or charges to order, or atoms to pair.", "Spin–orbit coupling, which is left out, can open a gap in a partly filled 4d or 5d shell.", "An atomic sphere holds only a third to three quarters of a 4d or 5d ion's spin.", "The remaining notes are on the crystal's structure and ground state.", "Without a U, r²SCAN can turn an insulating oxide or halide with moments into a metal.", "r²SCAN can give a metal moments that are too large, or that the real one lacks, and can choose the wrong order."], "values": {"band_gap_eV": 0.0, "sizes_of_the_largest_moments_within_atomic_spheres_μB": {"Tc": 0.81, "O": 0.11}}, "structure": {"cell": {"a": 12.425, "b": 4.73, "c": 5.36, "beta": 102.23}, "sites": [["Tc", "8f", 0.1416, 0.2462, 0.2842], ["O", "4e", 0, 0.3919, 0.25], ["O", "8f", 0.1085, 0.0536, 0.9824], ["O", "8f", 0.2029, 0.4269, 0.6347]], "relaxed_in": "r²SCAN", "starting_structure": "a calculated one from the Alexandria database"}, "ground_state": {"method": "r²SCAN", "program": "dft", "energy_above_hull_meV_per_atom": 18, "band_gap_eV": 0.0, "magnetic_order": "antiferromagnetic"}, "run_times": {"this_property": ["HSE06 single point with band energies, 2 runs (14 atoms, 100 k-points, bands at 9 k-points, spin-polarised): 2.3 to 3.1 min each on 16 vCPUs.", "PBEsol+U single point, 6 runs (14 atoms, 16 k-points, spin-polarised): 6 to 14 s each on 4 vCPUs (Intel Xeon), summing to 52 s.", "PBEsol+U search for the lowest filling of the orbitals (14 atoms, 16 k-points, spin-polarised, light settings): 61 s on 4 vCPUs (Intel Xeon).", "Together these used 94 vCPU-minutes."]}}